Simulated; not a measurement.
{"formula": "Cu5Sn", "space_group": "Cmmm", "property": "plasma frequency and Fermi velocity", "method": {"name": "r²SCAN", "program": "The DFT code and BoltzTraP2 26.3.1", "known_error": "In our tests on 28 metals, its plasma frequencies missed the measured ones by 13% in the median and were mostly too high, most of all in the magnets Fe and FeSn, at 1.7 and 2.6 times the measured."}, "notes": ["BoltzTraP2 interpolated the bands from 1060 irreducible k-points. The sums over the Fermi surface are at 300 K, without spin–orbit coupling. The plasma frequency is Drude's, unscreened. All electrons are taken to have one mean free path λ, which isn't calculated. Correlations that make electrons heavier are left out.", "The remaining notes are on the crystal's structure and ground state.", "r²SCAN puts grey tin, the reference for Sn, about 0.1 eV per atom too far below white tin, the metal (against the real difference in Mehl et al., arXiv:2010.07168). So a metal's formation energy can be about 0.1 eV too high for each Sn atom, as our fit to measured intermetallics also finds, with a wide scatter. That changes its energy above the hull only where elemental Sn is a competing phase."], "structure": {"cell": {"a": 3.842, "b": 10.754, "c": 3.818}, "sites": [["Cu", "2a", 0, 0, 0], ["Cu", "4i", 0, 0.3244, 0], ["Cu", "4j", 0, 0.1727, 0.5], ["Sn", "2c", 0.5, 0, 0.5]], "relaxed_in": "r²SCAN", "starting_structure": "a calculated one from the Alexandria database"}, "values": {"plasma_frequency_eV": 7.86, "rms_fermi_velocity_1e5_m_per_s": 10.6, "resistivity_times_mean_free_path_1e-16_ohm_m2": 8.7, "lowest_plasma_frequency_eV": 7.65, "highest_plasma_frequency_eV": 8.18, "resistivity_times_mean_free_path_along_best_axis_1e-16_ohm_m2": 8.08, "resistivity_times_mean_free_path_along_worst_axis_1e-16_ohm_m2": 9.13}, "ground_state": {"method": "r²SCAN", "program": "dft", "energy_above_hull_meV_per_atom": 51, "magnetic_order": "none"}, "notes_on_the_results": {"notes": ["The plasma frequency is 8.18 eV along a, 7.74 along c and 7.65 along b, with a root mean square of 7.86. On their own k-mesh, these sums have 0.28 states per eV and atom at the Fermi level.", "The resistivity times λ is 8.08 × 10⁻¹⁶ Ω m² along a, 8.95 along c and 9.13 along b, with a harmonic mean of 8.70.", "The remaining notes are on the crystal's structure and ground state.", "Another structure of this formula, one from our own calculations in space group P-62m, lies 9 meV per atom below the crystal."]}, "run_times": {"this_property": ["r²SCAN single point with band energies, 3 runs (6 atoms, 576 k-points): from 21 s (bands at 161 k-points) to 29 s (bands at 320 k-points) on 4 vCPUs (Intel Xeon), summing to 74 s.", "r²SCAN single point with band energies, 2 runs (6 atoms, 576 k-points): 13 s (bands at 436 k-points) and 13 s (bands at 1,060 k-points) on 16 vCPUs (Intel Xeon).", "BoltzTraP2, band interpolation and Boltzmann transport, 3 runs (6 atoms, 4 bands): from 9 s (436 irreducible k-points) to 12 s (1,060 irreducible k-points) on 4 vCPUs (AMD EPYC), summing to 31 s.", "Together these used 14 vCPU-minutes."]}}